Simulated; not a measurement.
{"formula": "BaCu2Sb2", "space_group": "I4/mmm", "property": "orbital make-up of the electronic states", "method": {"name": "r²SCAN, with Löwdin's projections of the states", "program": "our DFT code", "known_error": "In our tests on 61 crystals, our DFT code and VASP agreed within 0.05 eV on a centre and 1 point on a share nine times in ten, but another choice of orbitals often changes a share by 10 to 60% of itself, and typically moves a centre by 0.1 eV, or by 0.3 for an early metal's d and 0.7 for a metal's p."}, "notes": ["Our DFT code projects the states on free atoms' orbitals, made orthogonal by Löwdin's method, and our own script averages over energy, so counts and shares are approximate.", "A shell's centre is the mean energy of the middle 80% of its filled states, over all its element's atoms, and its marks are the means around their 10% and 90% points. Its count includes its share of the bonds, so a formally empty shell has one too.", "Energies are from the Fermi level, and states are counted down to −12 eV, or −17 for Ba 5p, Sb 5s and Sb 5p. A shell may have gaps between its marks, so its centre is a mean and needn't be a level. Weight in a distant band can pull a mark far out, and the centre too.", "Densities of states are of both spins, and are converged to about 5%, except beside narrow peaks and in dips. Those at the Fermi level are averaged over about 0.1 eV, so beside a steep edge they take in its tail.", "The rest of the states lies in shells that aren't named, such as most elements' outer s, or in no orbital, as between the atoms. Most metals' empty p shells aren't projected on, so their neighbours' counts and shares take in part of that weight.", "The empty d shell of Ba is projected on for the shares, and not for the counts.", "The d shell of Ba is wide enough to take in part of the neighbours' states, so its weight at the Fermi level can be too high.", "These states are calculated without spin–orbit coupling, which would split Ba 5p and Sb 5p.", "The remaining notes are on the crystal's structure and ground state.", "A crystal with this formula and space group has been made, but this one began from another, predicted structure, and needn't have the same arrangement of atoms."], "caution": "The crystal's structure or ground state is in some doubt; see the notes after the results.", "values": {"filled_shells": {"Ba 5p": {"electrons_per_atom": 6.0, "centre_eV": -14.0, "lower_mark_eV": -14.2, "upper_mark_eV": -13.3}, "Cu 3d": {"electrons_per_atom": 9.8, "centre_eV": -3.25, "lower_mark_eV": -4.1, "upper_mark_eV": -2.2}, "Sb 5s": {"electrons_per_atom": 1.7, "centre_eV": -9.84, "lower_mark_eV": -11.0, "upper_mark_eV": -5.1}, "Sb 5p": {"electrons_per_atom": 4.2, "centre_eV": -3.26, "lower_mark_eV": -5.6, "upper_mark_eV": -0.9}}, "states_at_the_fermi_level_per_eV_per_atom": 0.35, "mean_states_per_eV_per_atom_in_ranges_from_the_fermi_level": {"−1.5 to 0 eV": 0.37, "−0.3 to 0 eV": 0.28, "0 to 0.3 eV": 0.43, "0 to 1.5 eV": 0.32}, "shares_at_the_fermi_level_percent": {"Sb 5p": 57, "Ba 5d": 16, "Cu 3d": 11, "Sb 5s": 6, "the rest": 10}, "states_at_the_fermi_level_per_eV_per_atom_of_its_element": {"Ba 5d": 0.28, "Cu 3d": 0.094, "Sb 5s": 0.053, "Sb 5p": 0.5}}, "structure": {"cell": {"a": 4.619, "c": 11.357}, "sites": [["Ba", "2a", 0, 0, 0], ["Cu", "4d", 0, 0.5, 0.25], ["Sb", "4e", 0, 0, 0.3636]], "relaxed_in": "r²SCAN", "starting_structure": "a calculated one from the Open Quantum Materials Database"}, "ground_state": {"method": "r²SCAN", "program": "our DFT code", "energy_above_hull_meV_per_atom": 36, "magnetic_order": "none"}, "notes_on_the_results": {"notes": ["Within 1.5 eV of the Fermi level the density of states, per eV and atom and averaged over about 0.1 eV, is highest (0.63) at the lower end of that range. Within 1.5 eV of the Fermi level it is lowest (0.22) at +1.30 eV.", "The remaining notes are on the crystal's structure and ground state.", "The crystal lies 36 meV per atom above another structure of this formula, one built by analogy with a form of BaNi₂As₂, in space group C2/m.", "Another structure of this formula, one from the Materials Project in space group P4/nmm, lies 33 meV per atom below the crystal."]}, "run_times": {"this_property": ["Our DFT code, r²SCAN single point with density of states, 2 runs (5 atoms, 8×8×8 k-mesh, 15×15×15 k-mesh for the density of states): 57 to 59 s each on 4 vCPUs (Intel Xeon).", "Of these, the runs added for the analysis of the shells (methods run: r²SCAN) used 3.8 vCPU-minutes.", "Of these, the runs added for the analysis of the Fermi level (methods run: r²SCAN) used 3.9 vCPU-minutes.", "A calculation may also rest on runs that weren't added for it."]}}